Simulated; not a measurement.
{"formula": "MnRu3Al4", "space_group": "I4/mmm", "property": "Mössbauer parameters", "of": {"nucleus": "99Ru"}, "method": {"name": "r²SCAN", "program": "dft", "known_error": "In our tests its isomer shifts missed 11 measured ones by 0.06 mm/s on average, of a range of 1.9."}, "notes": ["The parameters are for atoms at rest. Velocities are for the γ ray of 89.4 keV. The coupling is eQVzz, for the excited level's tabulated quadrupole moment Q of +231 mb (Stone, IAEA, INDC(NDS)-0833, 2021). A site's number counts its element's sites in the structure's order.", "The hyperfine field rests on the calculated magnetic order, leaves out its orbital and dipolar parts, which can be as large, and isn't given as a value. In our tests on two oxides, with parallel spins, it was 0.9 and 2.9 times the measured one.", "The isomer shift is against Ru metal, from the density at the nucleus by a straight line that is fitted to the measured shifts of 11 sites. Four of those are complex ions, which we calculated in salts of our own choice. We haven't compared this nucleus's calculated couplings with measured ones.", "The gradients are those of the magnetic state, whose order, uneven filling of the orbitals or slight distortion can give a site a gradient or an asymmetry that the structure's symmetry forbids.", "The remaining notes are on the crystal's structure and ground state.", "r²SCAN can give a metal moments that are too large, or that the real one lacks, and can choose the wrong order."], "values": {"sites": {"Ru1": {"isomer_shift_mm_per_s": -0.37, "quadrupole_coupling_mm_per_s": -0.36, "Vzz_1e21_V_per_m2": -4.68, "asymmetry": 0.13, "Vzz_axis": "along c", "contact_hyperfine_field_T": null}, "Ru2": {"isomer_shift_mm_per_s": -0.39, "quadrupole_coupling_mm_per_s": 0.19, "Vzz_1e21_V_per_m2": 2.45, "asymmetry": 0.04, "Vzz_axis": "along c", "contact_hyperfine_field_T": null}}, "mean_isomer_shift_mm_per_s": -0.39}, "structure": {"cell": {"a": 4.246, "c": 11.934}, "sites": [["Mn", "2a", 0, 0, 0], ["Ru", "2b", 0, 0, 0.5], ["Ru", "4e", 0, 0, 0.2455], ["Al", "8g", 0, 0.5, 0.1319]], "relaxed_in": "r²SCAN", "starting_structure": "a calculated one from the Alexandria database"}, "ground_state": {"method": "r²SCAN", "program": "dft", "energy_above_hull_meV_per_atom": 0, "magnetic_order": "antiferromagnetic"}, "notes_on_the_results": {"notes": ["At Ru1 the calculation gives a contact hyperfine field of zero.", "At Ru2 the calculation gives a contact hyperfine field of size 11.0 T.", "By Löwdin's projections, Ru1's d orbitals hold 7.66 electrons, and dxy + dx²−y² − (dxz + dyz)/2 − dz² is −0.01, with z along the axis of Vzz; Ru2's d orbitals hold 7.68 electrons, and dxy + dx²−y² − (dxz + dyz)/2 − dz² is −0.02, with z along the axis of Vzz. These counts move charge from anions to cations, so they compare only between sites with like neighbours, and to about 0.03 electron. A positive imbalance makes Vzz more positive, but uneven p orbitals, which aren't counted, often outweigh it."]}, "run_times": {"this_property": ["r²SCAN single point with electric field gradients, 2 runs (16 atoms, spin-polarised): 29 s (480 k-points) and 56 s (972 k-points) on 16 vCPUs (AMD EPYC).", "r²SCAN single point (16 atoms, 480 k-points, spin-polarised): 36 s on 16 vCPUs (AMD EPYC).", "Together these used 32 vCPU-minutes."]}}